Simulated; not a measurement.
{"formula": "Gd2Ti2O5S2", "space_group": "I4/mmm", "property": "orbital make-up of the electronic states", "method": {"name": "r²SCAN, with Löwdin's projections of the states", "program": "our DFT code", "known_error": "In our tests on 61 crystals, our DFT code and VASP agreed within 0.05 eV on a centre and 1 point on a share nine times in ten, but another choice of orbitals often changes a share by 10 to 60% of itself, and typically moves a centre by 0.1 eV, or by 0.3 for an early metal's d and 0.7 for a metal's p."}, "notes": ["Our DFT code projects the states on free atoms' orbitals, made orthogonal by Löwdin's method, and our own script averages over energy, so counts and shares are approximate.", "A shell's centre is the mean energy of the middle 80% of its filled states, over all its element's atoms, and its marks are the means around their 10% and 90% points. Its count includes its share of the bonds, so a formally empty shell has one too.", "What a shell has below the lowest energy that is counted, as in the 2s bands of N, O and F, is left out, so its count can be short.", "r²SCAN puts Gd's filled 4f states about 3 eV too high, and its empty ones too low.", "Energies are from the valence-band top, and states are counted down to −12 eV. A shell may have gaps between its marks, so its centre is a mean and needn't be a level. Weight in a distant band can pull a mark far out, and the centre too.", "The shares of the highest filled and the lowest empty state are means over any states that are degenerate with them. Those within 0.3 eV can differ, since a flatter band nearby can outweigh that state.", "The rest of the states lies in shells that aren't named, such as most elements' outer s, or in no orbital, as between the atoms. Most metals' empty p shells aren't projected on, so their neighbours' counts and shares take in part of that weight.", "The d shell of Gd is wide enough to take in part of the neighbours' states, so its weight in the filled states can be too high.", "These states are calculated without spin–orbit coupling, which would split Gd 4f.", "The remaining notes are on the crystal's structure and ground state.", "The gap in r²SCAN is typically 20 to 30% too narrow, by our tests.", "r²SCAN can choose the wrong magnetic order, or give one to a crystal that really has none."], "structure": {"cell": {"a": 3.795, "c": 23.057}, "sites": [["Gd", "4e", 0, 0, 0.3339], ["Ti", "4e", 0, 0, 0.0779], ["O", "2a", 0, 0, 0], ["O", "8g", 0, 0.5, 0.098], ["S", "4e", 0, 0, 0.2041]], "relaxed_in": "r²SCAN", "starting_structure": "a calculated one, made by putting other elements into a structure from the Materials Project or the Crystallography Open Database and relaxing it with the learned potential PET-OMat"}, "values": {"filled_shells": {"Gd 5d": {"electrons_per_atom": 1.6, "centre_eV": -3.62, "lower_mark_eV": -10.1, "upper_mark_eV": -1.0}, "Gd 4f": {"electrons_per_atom": 7.1, "centre_eV": -3.77, "lower_mark_eV": -4.0, "upper_mark_eV": -3.4}, "Ti 3d": {"electrons_per_atom": 2.0, "centre_eV": -4.79, "lower_mark_eV": -5.6, "upper_mark_eV": -2.9}, "O 2p": {"electrons_per_atom": 4.9, "centre_eV": -3.97, "lower_mark_eV": -5.5, "upper_mark_eV": -2.1}, "S 3p": {"electrons_per_atom": 4.7, "centre_eV": -1.71, "lower_mark_eV": -3.7, "upper_mark_eV": -0.6}}, "shares_within_0.3_eV_of_the_valence_band_top_percent": {"S 3p": 79, "O 2p": 10, "Gd 5d": 3, "Gd 4f": 2, "Ti 3d": 1, "the rest": 5}, "shares_within_0.3_eV_of_the_conduction_band_bottom_percent": {"Ti 3d": 94, "O 2p": 3, "Gd 5d": 2, "Gd 4f": 1}, "shares_of_the_highest_filled_state_percent": {"S 3p": 87, "O 2p": 5, "Gd 4f": 3, "Gd 5d": 2, "the rest": 2}, "shares_of_the_lowest_empty_state_percent": {"Ti 3d": 97, "Gd 5d": 2}}, "ground_state": {"method": "r²SCAN", "program": "our DFT code", "energy_above_hull_meV_per_atom": 0, "magnetic_order": "antiferromagnetic"}, "run_times": {"this_property": ["Our DFT code, r²SCAN single point with density of states (22 atoms, 196 k-points, 1,800-point k-mesh for the density of states, spin-polarised): 5.6 min on 16 vCPUs (Intel Xeon)."]}}